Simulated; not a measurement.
{"material": "amorphous Al₀.₉Ta₀.₁O₁.₆ on InGaSb₂", "family": "amorphous insulators on silicon, germanium and other cubic channels", "design": {"channel": "InGaSb2", "host": "Al", "guest": "Ta", "share": 0.1, "nitrogen": 0}, "what": "one periodic stack of amorphous Al₀.₉Ta₀.₁O₁.₆ and InGaSb₂(001), with two interfaces", "formula": "Al67Ga24In24Ta7O130Sb40", "method": "A stack is periodic, with two abrupt interfaces on InGaSb₂(001), and has no native oxide, interlayer, hydrogen or fixed charge. Both of the channel's faces end in Ga and In. The insulator has just enough extra anions to take the electrons of the faces' cut bonds. The channel is an unstrained, ordered cell of eight atoms, and not a random alloy. The insulator was melted and quenched between the faces by the learned potential PET-MAD, with every mass set to 25 u, under restraints that keep the channel whole, its back bonds free of anions, the anions apart and the film unpolarised. Then r²SCAN relaxed it for up to about eight steps at one k-point, with the channel's inner planes held, and lined up the two sides by the potentials at their atoms. The insulator's edges are medians over 6 cells of the glass alone, which PET-MAD quenched and r²SCAN relaxed. They are from PBE0 with 1/ε∞ of exact exchange, in one snapshot of PET-MAD's zero-point and 300 K vibrations. The channel's edges are HSE06's at r²SCAN's lattice, with the valence edge raised as spin–orbit coupling raises r²SCAN's. The code is our DFT code, but for the channel's lattice and spin–orbit shift and the glass's ε∞, which are VASP's.", "check_against_measurements": {"summary": "This method failed its check, against internal photoemission from one group on 12 channels and photoemission from seven groups on silicon. Between channels, a change in the insulator's conduction edge over the channel's valence edge was 0.68 eV off (root mean square), where 0.5 was allowed and predicting no change gives 0.70. A change of insulator was 0.69 eV off for electrons, against 0.64, and 0.87 for holes, against 0.92. Without silica, both were about twice as far off as predicting no change. Against internal photoemission, the conduction edges of insulators other than silica lay 0.5 eV too low on silicon, on average, and 0.5 eV too high on germanium. Barriers for holes were 0.7 eV too high on average, and Al₂O₃'s and HfO₂'s on silicon 0.9 to 2.3 eV too high. Nine of the alloy channels weren't compared, SiGe among them. The channel's gap, which the barrier for electrons subtracts, is unchecked, as are the density, the permittivity and the bonds.", "properties": {}}, "caveats": ["The potential feels no long-range field, and it sets where the ions near the interface end up, and so the interface's dipole. Melting eight pairs again in r²SCAN moved their mean barriers by up to 0.7 eV, and the standard errors leave that out.", "A stack has a gap if r²SCAN gives it over 0.3 eV at its one k-point. The others are averaged in, and the mean is unsound if they are the majority.", "By our own rule, a cell is partly crystallised if its cations' strongest Bragg peak is over half a perfect crystal's. Glassy ones have 0.15 to 0.4 of it, and some lie between.", "The hybrid's gaps of these glasses can miss those of real films by about 2 eV either way. Silica's is 9.9 eV against a measured 8.9 (Afanas'ev and Stesmans, 2000)."], "caution": "Some of these results are doubtful; see the notes after them.", "this_stack": {"electron_barrier_ev": 4.278, "hole_barrier_ev": 2.757, "r2scan_gap_at_one_k_point_ev": 1.069}, "mean_of_all_stacks": {"electron_barrier_ev": 3.207, "hole_barrier_ev": 3.828, "percent_with_a_gap": 100.0}, "partly_crystallised": false, "strongest_bragg_peak_of_the_cations": 0.183, "mean_atom_of_the_channel_faces": {"bonds_to_insulator_anions": 2.0, "bonds_to_insulator_cations": 0.375, "bonds_along_the_face": 0.0, "share_with_under_four_bonds": 0.125}, "largest_force_left_ev_angstrom": 0.094, "quench_ps": 13.8, "structure_from_learned_potential": {"lattice_angstrom": [[12.697, 0.0, 0.0], [0.0, 12.697, 0.0], [0.0, 0.0, 34.286]], "sites_fractional": [["Ga", 0.0122, 0.0049, 0.4563], ["In", 0.2904, 0.2837, 0.4672], ["Ga", 0.0517, 0.5392, 0.4645], ["In", 0.2527, 0.7461, 0.4422], ["Ga", 0.5169, 0.0019, 0.4572], ["In", 0.7155, 0.2151, 0.4673], ["Ga", 0.5087, 0.4725, 0.4687], ["In", 0.8031, 0.7955, 0.4621], ["Sb", 0.1292, 0.3792, 0.4203], ["Sb", 0.3875, 0.1311, 0.4182], ["Sb", 0.1166, 0.8835, 0.408], ["Sb", 0.4137, 0.6205, 0.4163], ["Sb", 0.6208, 0.3655, 0.4168], ["Sb", 0.8857, 0.1378, 0.4191], ["Sb", 0.6319, 0.8721, 0.4155], ["Sb", 0.901, 0.6328, 0.4191], ["Ga", 0.0047, 0.2587, 0.3722], ["In", 0.2583, 0.0106, 0.3687], ["Ga", 0.9992, 0.749, 0.3675], ["In", 0.2602, 0.5062, 0.3724], ["Ga", 0.5007, 0.2528, 0.3693], ["In", 0.7584, 0.0088, 0.3708], ["Ga", 0.5068, 0.7533, 0.3693], ["In", 0.7564, 0.5053, 0.3732], ["Sb", 0.1164, 0.125, 0.324], ["Sb", 0.3836, 0.375, 0.324], ["Sb", 0.1164, 0.625, 0.324], ["Sb", 0.3836, 0.875, 0.324], ["Sb", 0.6164, 0.125, 0.324], ["Sb", 0.8836, 0.375, 0.324], ["Sb", 0.6164, 0.625, 0.324], ["Sb", 0.8836, 0.875, 0.324], ["Ga", 0.0, 0.0, 0.2778], ["In", 0.25, 0.25, 0.2778], ["Ga", 0.0, 0.5, 0.2778], ["In", 0.25, 0.75, 0.2778], ["Ga", 0.5, 0.0, 0.2778], ["In", 0.75, 0.25, 0.2778], ["Ga", 0.5, 0.5, 0.2778], ["In", 0.75, 0.75, 0.2778], ["Sb", 0.1164, 0.375, 0.2315], ["Sb", 0.3836, 0.125, 0.2315], ["Sb", 0.1164, 0.875, 0.2315], ["Sb", 0.3836, 0.625, 0.2315], ["Sb", 0.6164, 0.375, 0.2315], ["Sb", 0.8836, 0.125, 0.2315], ["Sb", 0.6164, 0.875, 0.2315], ["Sb", 0.8836, 0.625, 0.2315], ["Ga", 0.0, 0.25, 0.1852], ["In", 0.25, 0.0, 0.1852], ["Ga", 0.0, 0.75, 0.1852], ["In", 0.25, 0.5, 0.1852], ["Ga", 0.5, 0.25, 0.1852], ["In", 0.75, 0.0, 0.1852], ["Ga", 0.5, 0.75, 0.1852], ["In", 0.75, 0.5, 0.1852], ["Sb", 0.1164, 0.125, 0.1389], ["Sb", 0.3836, 0.375, 0.1389], ["Sb", 0.1164, 0.625, 0.1389], ["Sb", 0.3836, 0.875, 0.1389], ["Sb", 0.6164, 0.125, 0.1389], ["Sb", 0.8836, 0.375, 0.1389], ["Sb", 0.6164, 0.625, 0.1389], ["Sb", 0.8836, 0.875, 0.1389], ["Ga", 0.9956, 0.0051, 0.0951], ["In", 0.2473, 0.2519, 0.0918], ["Ga", 0.0039, 0.4967, 0.0901], ["In", 0.2424, 0.7554, 0.0952], ["Ga", 0.4993, 0.9982, 0.0927], ["In", 0.7421, 0.2583, 0.0949], ["Ga", 0.4914, 0.5097, 0.0926], ["In", 0.7528, 0.7467, 0.0912], ["Sb", 0.1211, 0.3725, 0.043], ["Sb", 0.3799, 0.1195, 0.0472], ["Sb", 0.1179, 0.8883, 0.0495], ["Sb", 0.3589, 0.6239, 0.0471], ["Sb", 0.6122, 0.3831, 0.0468], ["Sb", 0.8803, 0.1337, 0.0518], ["Sb", 0.6044, 0.8629, 0.045], ["Sb", 0.8819, 0.6201, 0.0428], ["Ga", 0.9829, 0.2567, 0.0005], ["In", 0.2691, 0.977, 0.9988], ["Ga", 0.0137, 0.7541, 0.0067], ["In", 0.2422, 0.5035, 0.9888], ["Ga", 0.5115, 0.2355, 0.006], ["In", 0.7158, 0.0326, 0.0157], ["Ga", 0.4517, 0.766, 0.0019], ["In", 0.7658, 0.4608, 0.9943], ["O", 0.182, 0.0362, 0.9548], ["Al", 0.9196, 0.9978, 0.7995], ["O", 0.2776, 0.673, 0.6888], ["O", 0.1433, 0.1986, 0.7845], ["O", 0.0568, 0.7897, 0.8342], ["O", 0.0867, 0.7983, 0.6215], ["O", 0.6005, 0.0982, 0.4859], ["O", 0.3943, 0.4621, 0.8255], ["O", 0.6693, 0.0717, 0.5599], ["Al", 0.6443, 0.6552, 0.6176], ["O", 0.4029, 0.7886, 0.5657], ["O", 0.2692, 0.9763, 0.5442], ["Ta", 0.7235, 0.2632, 0.7249], ["O", 0.5297, 0.2086, 0.8128], ["O", 0.322, 0.6609, 0.8689], ["O", 0.9855, 0.3981, 0.7641], ["O", 0.8693, 0.5435, 0.7008], ["O", 0.394, 0.0839, 0.664], ["O", 0.8138, 0.9419, 0.8273], ["O", 0.5806, 0.1003, 0.6583], ["Al", 0.3065, 0.4129, 0.7895], ["O", 0.3269, 0.3758, 0.9684], ["O", 0.6638, 0.2272, 0.9131], ["O", 0.4183, 0.406, 0.5647], ["O", 0.767, 0.1377, 0.6927], ["Al", 0.7682, 0.6542, 0.8295], ["O", 0.9716, 0.1792, 0.6307], ["O", 0.8293, 0.903, 0.5523], ["O", 0.7345, 0.5545, 0.6374], ["Ta", 0.4841, 0.982, 0.6399], ["Al", 0.4026, 0.6577, 0.5757], ["Al", 0.815, 0.933, 0.88], ["O", 0.3481, 0.5924, 0.5318], ["O", 0.7395, 0.2794, 0.8424], ["Al", 0.5712, 0.7315, 0.7999], ["O", 0.8417, 0.6223, 0.8716], ["O", 0.1487, 0.6802, 0.5586], ["O", 0.5342, 0.9807, 0.8063], ["Al", 0.3783, 0.4067, 0.6981], ["Al", 0.7379, 0.6024, 0.6912], ["Ta", 0.7202, 0.021, 0.665], ["Al", 0.0786, 0.3198, 0.7907], ["O", 0.4582, 0.5609, 0.9036], ["Al", 0.941, 0.6618, 0.7158], ["O", 0.0473, 0.6574, 0.8943], ["O", 0.2769, 0.1953, 0.9117], ["O", 0.0481, 0.8871, 0.5487], ["Al", 0.4793, 0.3374, 0.8273], ["O", 0.9088, 0.8499, 0.8975], ["O", 0.5297, 0.6003, 0.5893], ["O", 0.5868, 0.4841, 0.5155], ["O", 0.2908, 0.4215, 0.8922], ["O", 0.5396, 0.6027, 0.7835], ["O", 0.3343, 0.9779, 0.9004], ["Al", 0.6389, 0.4943, 0.7711], ["Al", 0.1392, 0.9975, 0.5485], ["O", 0.4793, 0.2402, 0.952], ["O", 0.8792, 0.4349, 0.8445], ["O", 0.0736, 0.7618, 0.9601], ["Al", 0.7575, 0.5641, 0.9062], ["O", 0.4758, 0.9999, 0.5854], ["Al", 0.6681, 0.1951, 0.8128], ["Al", 0.0506, 0.7707, 0.5755], ["O", 0.7251, 0.3846, 0.7564], ["O", 0.1356, 0.9046, 0.8853], ["O", 0.6776, 0.8852, 0.8766], ["Al", 0.2929, 0.5684, 0.6569], ["O", 0.2539, 0.4409, 0.681], ["Al", 0.9234, 0.9089, 0.7045], ["Al", 0.0594, 0.1331, 0.8316], ["O", 0.7684, 0.7156, 0.5098], ["O", 0.2713, 0.8605, 0.8196], ["Al", 0.0306, 0.8011, 0.8872], ["Al", 0.9429, 0.9619, 0.5276], ["Al", 0.5274, 0.6065, 0.6938], ["Al", 0.7123, 0.4251, 0.5323], ["Al", 0.4107, 0.5971, 0.7617], ["O", 0.0486, 0.2848, 0.8395], ["O", 0.474, 0.6632, 0.9643], ["O", 0.0617, 0.5231, 0.7168], ["O", 0.1662, 0.6266, 0.4765], ["O", 0.7909, 0.9177, 0.6936], ["Al", 0.7652, 0.1748, 0.8786], ["Al", 0.3839, 0.68, 0.9183], ["O", 0.6865, 0.0887, 0.8458], ["O", 0.4716, 0.1949, 0.5456], ["O", 0.3819, 0.4581, 0.7479], ["O", 0.1483, 0.56, 0.6412], ["O", 0.3198, 0.2343, 0.6089], ["Al", 0.611, 0.7664, 0.8883], ["O", 0.6253, 0.146, 0.9894], ["Al", 0.95, 0.3374, 0.8684], ["Al", 0.3959, 0.9182, 0.7963], ["O", 0.5952, 0.406, 0.8114], ["Al", 0.966, 0.5469, 0.8657], ["O", 0.177, 0.1444, 0.6657], ["O", 0.7545, 0.318, 0.5082], ["O", 0.356, 0.0595, 0.7933], ["Al", 0.0642, 0.5239, 0.7703], ["O", 0.0001, 0.4418, 0.9003], ["Ta", 0.3565, 0.3129, 0.9203], ["Al", 0.7994, 0.766, 0.5552], ["O", 0.0261, 0.5732, 0.8206], ["Al", 0.7396, 0.4182, 0.8323], ["O", 0.4532, 0.7898, 0.8151], ["Al", 0.7916, 0.0241, 0.5729], ["Al", 0.3676, 0.2708, 0.5659], ["Al", 0.2667, 0.1615, 0.8045], ["O", 0.8572, 0.3151, 0.7006], ["O", 0.9973, 0.4964, 0.5121], ["O", 0.6333, 0.543, 0.7201], ["Al", 0.0724, 0.0855, 0.6441], ["O", 0.5047, 0.1106, 0.7351], ["O", 0.1706, 0.4317, 0.786], ["Al", 0.994, 0.1705, 0.5779], ["O", 0.6412, 0.6993, 0.8444], ["Al", 0.9902, 0.7025, 0.8051], ["Al", 0.9668, 0.47, 0.9487], ["O", 0.6135, 0.4514, 0.9499], ["O", 0.5966, 0.2826, 0.6997], ["O", 0.5384, 0.0166, 0.9306], ["O", 0.9047, 0.9222, 0.4791], ["O", 0.4875, 0.3357, 0.8833], ["O", 0.0588, 0.9897, 0.8105], ["Al", 0.1433, 0.9003, 0.8323], ["O", 0.0326, 0.2843, 0.5556], ["O", 0.912, 0.3762, 0.9816], ["Al", 0.5554, 0.5739, 0.939], ["O", 0.0183, 0.9734, 0.6723], ["Al", 0.5356, 0.4753, 0.566], ["O", 0.8033, 0.0309, 0.6221], ["O", 0.2047, 0.8674, 0.6929], ["O", 0.0925, 0.0706, 0.5898], ["O", 0.0239, 0.511, 0.5843], ["Al", 0.7942, 0.8069, 0.7626], ["O", 0.9252, 0.1286, 0.8142], ["O", 0.98, 0.156, 0.9649], ["O", 0.3871, 0.8746, 0.9724], ["Al", 0.4412, 0.9238, 0.9252], ["O", 0.0528, 0.102, 0.8879], ["O", 0.9295, 0.7033, 0.5628], ["O", 0.7118, 0.1679, 0.7667], ["O", 0.9851, 0.7834, 0.6945], ["Al", 0.4873, 0.1007, 0.7834], ["Al", 0.9423, 0.4243, 0.7142], ["O", 0.0186, 0.6631, 0.7585], ["O", 0.4489, 0.6855, 0.724], ["Al", 0.766, 0.4505, 0.6062], ["O", 0.2814, 0.3001, 0.5263], ["O", 0.8838, 0.2441, 0.8962], ["Al", 0.1641, 0.5674, 0.5909], ["O", 0.7399, 0.542, 0.8036], ["O", 0.0813, 0.5376, 0.965], ["O", 0.3719, 0.8738, 0.7484], ["Ta", 0.5356, 0.0682, 0.5402], ["Al", 0.3614, 0.5226, 0.869], ["Al", 0.0895, 0.8451, 0.6672], ["Al", 0.1231, 0.6484, 0.9371], ["O", 0.8968, 0.9116, 0.7568], ["O", 0.6947, 0.4556, 0.8823], ["O", 0.3747, 0.4291, 0.4811], ["O", 0.827, 0.0583, 0.904], ["O", 0.6576, 0.6578, 0.9201], ["Al", 0.9455, 0.1318, 0.9175], ["O", 0.8087, 0.5037, 0.5577], ["O", 0.2624, 0.6384, 0.9432], ["O", 0.3094, 0.5994, 0.6068], ["Al", 0.9313, 0.5667, 0.5523], ["O", 0.4119, 0.862, 0.6604], ["Ta", 0.3345, 0.805, 0.7024], ["O", 0.3036, 0.6375, 0.7886], ["Al", 0.3266, 0.731, 0.824], ["O", 0.2854, 0.7903, 0.4998], ["O", 0.6494, 0.4097, 0.5802], ["O", 0.4351, 0.5175, 0.6727], ["O", 0.478, 0.7948, 0.9053], ["O", 0.3865, 0.2716, 0.6878], ["O", 0.3419, 0.2831, 0.8052], ["Al", 0.2355, 0.6704, 0.519], ["O", 0.1945, 0.4678, 0.5531], ["O", 0.4638, 0.9566, 0.5072], ["Ta", 0.2034, 0.0483, 0.9014], ["Al", 0.3557, 0.8781, 0.5322], ["Al", 0.301, 0.1878, 0.6551], ["O", 0.7112, 0.7433, 0.591], ["O", 0.0611, 0.0404, 0.5056], ["O", 0.9016, 0.087, 0.5522], ["Al", 0.6648, 0.9541, 0.8267], ["Al", 0.6143, 0.361, 0.9071], ["O", 0.8545, 0.7338, 0.8029], ["O", 0.8388, 0.3467, 0.619], ["O", 0.6137, 0.9154, 0.6472], ["Al", 0.5781, 0.1419, 0.9397], ["O", 0.0212, 0.3726, 0.672], ["O", 0.8406, 0.5358, 0.9455], ["Al", 0.0653, 0.4119, 0.5502], ["Al", 0.4983, 0.1791, 0.6925], ["O", 0.6684, 0.8268, 0.7845], ["O", 0.803, 0.7111, 0.7242], ["Al", 0.3196, 0.4483, 0.5302], ["Al", 0.9185, 0.2924, 0.653], ["O", 0.2059, 0.1004, 0.8455], ["Al", 0.1197, 0.4657, 0.6756], ["O", 0.6169, 0.6801, 0.667]]}, "structure_after_r2scan": {"lattice_angstrom": [[12.697, 0.0, 0.0], [0.0, 12.697, 0.0], [0.0, 0.0, 34.286]], "sites_fractional": [["Ga", 0.0079, 0.0002, 0.4566], ["In", 0.288, 0.2784, 0.4669], ["Ga", 0.0462, 0.5348, 0.4646], ["In", 0.2478, 0.741, 0.4432], ["Ga", 0.5136, 0.9975, 0.4576], ["In", 0.7131, 0.2086, 0.468], ["Ga", 0.5024, 0.4707, 0.4687], ["In", 0.799, 0.7899, 0.463], ["Sb", 0.1259, 0.375, 0.4212], ["Sb", 0.3871, 0.1284, 0.4184], ["Sb", 0.1152, 0.8796, 0.4086], ["Sb", 0.411, 0.6198, 0.4167], ["Sb", 0.6172, 0.3605, 0.4176], ["Sb", 0.8845, 0.1359, 0.4198], ["Sb", 0.6292, 0.8681, 0.4163], ["Sb", 0.8992, 0.6317, 0.4187], ["Ga", 0.0028, 0.2568, 0.3722], ["In", 0.2565, 0.0084, 0.3691], ["Ga", 0.9978, 0.7479, 0.3671], ["In", 0.2569, 0.5023, 0.373], ["Ga", 0.4992, 0.2508, 0.3691], ["In", 0.7561, 0.0064, 0.3717], ["Ga", 0.5056, 0.7519, 0.3692], ["In", 0.7536, 0.5014, 0.3743], ["Sb", 0.1164, 0.125, 0.324], ["Sb", 0.3836, 0.375, 0.324], ["Sb", 0.1164, 0.625, 0.324], ["Sb", 0.3836, 0.875, 0.324], ["Sb", 0.6164, 0.125, 0.324], ["Sb", 0.8836, 0.375, 0.324], ["Sb", 0.6164, 0.625, 0.324], ["Sb", 0.8836, 0.875, 0.324], ["Ga", 0.0, 0.0, 0.2778], ["In", 0.25, 0.25, 0.2778], ["Ga", 0.0, 0.5, 0.2778], ["In", 0.25, 0.75, 0.2778], ["Ga", 0.5, 0.0, 0.2778], ["In", 0.75, 0.25, 0.2778], ["Ga", 0.5, 0.5, 0.2778], ["In", 0.75, 0.75, 0.2778], ["Sb", 0.1164, 0.375, 0.2315], ["Sb", 0.3836, 0.125, 0.2315], ["Sb", 0.1164, 0.875, 0.2315], ["Sb", 0.3836, 0.625, 0.2315], ["Sb", 0.6164, 0.375, 0.2315], ["Sb", 0.8836, 0.125, 0.2315], ["Sb", 0.6164, 0.875, 0.2315], ["Sb", 0.8836, 0.625, 0.2315], ["Ga", 0.0, 0.25, 0.1852], ["In", 0.25, 0.0, 0.1852], ["Ga", 0.0, 0.75, 0.1852], ["In", 0.25, 0.5, 0.1852], ["Ga", 0.5, 0.25, 0.1852], ["In", 0.75, 0.0, 0.1852], ["Ga", 0.5, 0.75, 0.1852], ["In", 0.75, 0.5, 0.1852], ["Sb", 0.1164, 0.125, 0.1389], ["Sb", 0.3836, 0.375, 0.1389], ["Sb", 0.1164, 0.625, 0.1389], ["Sb", 0.3836, 0.875, 0.1389], ["Sb", 0.6164, 0.125, 0.1389], ["Sb", 0.8836, 0.375, 0.1389], ["Sb", 0.6164, 0.625, 0.1389], ["Sb", 0.8836, 0.875, 0.1389], ["Ga", 0.9956, 0.0049, 0.0955], ["In", 0.2476, 0.2511, 0.091], ["Ga", 0.0035, 0.4951, 0.0904], ["In", 0.2428, 0.7543, 0.0948], ["Ga", 0.4991, 0.9972, 0.0922], ["In", 0.7404, 0.2588, 0.0944], ["Ga", 0.4903, 0.5099, 0.0923], ["In", 0.7518, 0.7465, 0.0907], ["Sb", 0.115, 0.3674, 0.0422], ["Sb", 0.3759, 0.1134, 0.0458], ["Sb", 0.1142, 0.8859, 0.0497], ["Sb", 0.3541, 0.6179, 0.0465], ["Sb", 0.6063, 0.3792, 0.0457], ["Sb", 0.8757, 0.1278, 0.0518], ["Sb", 0.601, 0.8593, 0.0436], ["Sb", 0.8769, 0.6127, 0.0429], ["Ga", 0.9734, 0.248, 1.0], ["In", 0.2626, 0.9702, 0.9975], ["Ga", 0.0115, 0.745, 0.0093], ["In", 0.2359, 0.4977, 0.9882], ["Ga", 0.5067, 0.2311, 0.005], ["In", 0.7122, 0.0285, 0.014], ["Ga", 0.4463, 0.7597, 0.0013], ["In", 0.7605, 0.4544, 0.9941], ["O", 0.1726, 0.0309, 0.9547], ["Al", 0.9127, 0.9913, 0.8004], ["O", 0.2709, 0.6652, 0.6869], ["O", 0.1334, 0.1904, 0.7844], ["O", 0.0478, 0.7827, 0.8325], ["O", 0.0792, 0.7949, 0.6223], ["O", 0.5975, 0.0921, 0.4861], ["O", 0.3859, 0.4542, 0.8251], ["O", 0.6645, 0.0669, 0.5599], ["Al", 0.6378, 0.6481, 0.6176], ["O", 0.396, 0.7822, 0.5659], ["O", 0.263, 0.9709, 0.5443], ["Ta", 0.7157, 0.2589, 0.7237], ["O", 0.5241, 0.2022, 0.8107], ["O", 0.3147, 0.6528, 0.8687], ["O", 0.9755, 0.3896, 0.7648], ["O", 0.8646, 0.542, 0.7013], ["O", 0.3851, 0.0778, 0.6639], ["O", 0.8062, 0.9324, 0.8268], ["O", 0.5715, 0.0947, 0.6574], ["Al", 0.2983, 0.4044, 0.7893], ["O", 0.3209, 0.3698, 0.9679], ["O", 0.655, 0.2185, 0.9111], ["O", 0.4122, 0.3999, 0.5643], ["O", 0.7613, 0.1401, 0.6878], ["Al", 0.7608, 0.646, 0.8292], ["O", 0.9627, 0.173, 0.6305], ["O", 0.8218, 0.8954, 0.5509], ["O", 0.7276, 0.5471, 0.6376], ["Ta", 0.4741, 0.9747, 0.6402], ["Al", 0.3962, 0.6512, 0.5757], ["Al", 0.8058, 0.9239, 0.8792], ["O", 0.3426, 0.587, 0.5313], ["O", 0.7319, 0.2704, 0.8403], ["Al", 0.5624, 0.7249, 0.8002], ["O", 0.8339, 0.6133, 0.8713], ["O", 0.1424, 0.6742, 0.5592], ["O", 0.5234, 0.974, 0.806], ["Al", 0.372, 0.4, 0.6977], ["Al", 0.7295, 0.596, 0.6911], ["Ta", 0.7103, 0.0169, 0.6648], ["Al", 0.0693, 0.3119, 0.7911], ["O", 0.4493, 0.5515, 0.9036], ["Al", 0.9238, 0.6642, 0.7164], ["O", 0.0403, 0.6533, 0.8946], ["O", 0.2685, 0.1876, 0.9124], ["O", 0.0422, 0.8806, 0.5491], ["Al", 0.4723, 0.3296, 0.8267], ["O", 0.9005, 0.842, 0.8969], ["O", 0.5235, 0.5946, 0.5891], ["O", 0.5799, 0.4801, 0.5154], ["O", 0.2819, 0.4126, 0.8915], ["O", 0.531, 0.5969, 0.7832], ["O", 0.325, 0.9691, 0.9003], ["Al", 0.6298, 0.4882, 0.7712], ["Al", 0.1328, 0.9913, 0.5491], ["O", 0.4733, 0.2341, 0.9513], ["O", 0.8715, 0.4262, 0.8436], ["O", 0.073, 0.7523, 0.9635], ["Al", 0.7495, 0.5548, 0.9058], ["O", 0.47, 0.992, 0.5853], ["Al", 0.6626, 0.1859, 0.81], ["Al", 0.0444, 0.7648, 0.5764], ["O", 0.714, 0.377, 0.7565], ["O", 0.1266, 0.8963, 0.8845], ["O", 0.6685, 0.8771, 0.876], ["Al", 0.2861, 0.5592, 0.6558], ["O", 0.2491, 0.4301, 0.6784], ["Al", 0.9133, 0.9093, 0.7051], ["Al", 0.052, 0.1263, 0.8319], ["O", 0.7651, 0.7063, 0.51], ["O", 0.2633, 0.8534, 0.8195], ["Al", 0.0215, 0.7937, 0.8853], ["Al", 0.9373, 0.9552, 0.5277], ["Al", 0.5194, 0.6004, 0.6937], ["Al", 0.7056, 0.4217, 0.5322], ["Al", 0.4018, 0.5907, 0.7616], ["O", 0.0415, 0.277, 0.84], ["O", 0.467, 0.6559, 0.9641], ["O", 0.0642, 0.5039, 0.7179], ["O", 0.1604, 0.6225, 0.4767], ["O", 0.779, 0.921, 0.6974], ["Al", 0.7562, 0.1662, 0.8768], ["Al", 0.3764, 0.6715, 0.9182], ["O", 0.6791, 0.08, 0.8433], ["O", 0.4659, 0.1889, 0.5452], ["O", 0.3725, 0.4518, 0.7475], ["O", 0.1412, 0.5518, 0.6407], ["O", 0.3154, 0.2299, 0.6091], ["Al", 0.603, 0.7578, 0.888], ["O", 0.6209, 0.142, 0.9882], ["Al", 0.9408, 0.329, 0.868], ["Al", 0.3873, 0.9109, 0.7961], ["O", 0.5864, 0.4011, 0.8116], ["Al", 0.9566, 0.5375, 0.8647], ["O", 0.1689, 0.1411, 0.6655], ["O", 0.7501, 0.3179, 0.5068], ["O", 0.3458, 0.0522, 0.7924], ["Al", 0.0573, 0.5138, 0.77], ["O", 0.9911, 0.4344, 0.8997], ["Ta", 0.3486, 0.3055, 0.9199], ["Al", 0.7938, 0.7582, 0.5554], ["O", 0.0182, 0.5667, 0.82], ["Al", 0.7315, 0.4097, 0.8314], ["O", 0.445, 0.7827, 0.8154], ["Al", 0.7851, 0.0151, 0.5729], ["Al", 0.3625, 0.2647, 0.5657], ["Al", 0.2576, 0.1544, 0.8039], ["O", 0.8493, 0.3144, 0.7006], ["O", 0.9902, 0.4916, 0.5117], ["O", 0.6256, 0.5365, 0.72], ["Al", 0.0645, 0.0813, 0.6441], ["O", 0.4979, 0.1024, 0.7346], ["O", 0.1624, 0.4223, 0.7872], ["Al", 0.9864, 0.1647, 0.5779], ["O", 0.6337, 0.691, 0.844], ["Al", 0.9821, 0.6944, 0.8034], ["Al", 0.9597, 0.4628, 0.9482], ["O", 0.6062, 0.4427, 0.9494], ["O", 0.5878, 0.2768, 0.6991], ["O", 0.5298, 0.0088, 0.9309], ["O", 0.9006, 0.9168, 0.4788], ["O", 0.4791, 0.3275, 0.8824], ["O", 0.0519, 0.9839, 0.8109], ["Al", 0.1354, 0.8926, 0.8316], ["O", 0.0251, 0.2774, 0.5548], ["O", 0.9059, 0.3693, 0.9816], ["Al", 0.5471, 0.565, 0.9389], ["O", 0.0097, 0.9705, 0.6729], ["Al", 0.5289, 0.4696, 0.5659], ["O", 0.7951, 0.0114, 0.6222], ["O", 0.1917, 0.8582, 0.6957], ["O", 0.0857, 0.0654, 0.59], ["O", 0.0175, 0.5033, 0.5837], ["Al", 0.785, 0.805, 0.7637], ["O", 0.917, 0.1216, 0.8152], ["O", 0.9678, 0.1475, 0.9643], ["O", 0.3795, 0.8668, 0.9718], ["Al", 0.4331, 0.9156, 0.9245], ["O", 0.0442, 0.0936, 0.8878], ["O", 0.9239, 0.6971, 0.5634], ["O", 0.7085, 0.1589, 0.764], ["O", 0.9707, 0.7824, 0.6946], ["Al", 0.477, 0.0935, 0.7827], ["Al", 0.9388, 0.4199, 0.7138], ["O", 0.0084, 0.6526, 0.7567], ["O", 0.4401, 0.6783, 0.7238], ["Al", 0.7587, 0.4435, 0.6061], ["O", 0.2771, 0.2939, 0.5258], ["O", 0.8742, 0.2354, 0.8954], ["Al", 0.1572, 0.5592, 0.5905], ["O", 0.7323, 0.5346, 0.8031], ["O", 0.0745, 0.5289, 0.9643], ["O", 0.3646, 0.8658, 0.7481], ["Ta", 0.5302, 0.0619, 0.5408], ["Al", 0.3528, 0.5142, 0.8687], ["Al", 0.0785, 0.8407, 0.6682], ["Al", 0.1159, 0.6418, 0.9374], ["O", 0.8911, 0.9058, 0.7576], ["O", 0.6882, 0.4458, 0.8819], ["O", 0.3688, 0.4244, 0.4805], ["O", 0.8169, 0.0496, 0.9028], ["O", 0.6493, 0.6488, 0.9195], ["Al", 0.9348, 0.1226, 0.9167], ["O", 0.8022, 0.4987, 0.558], ["O", 0.2557, 0.6297, 0.9431], ["O", 0.3031, 0.5902, 0.6059], ["Al", 0.9248, 0.5607, 0.5523], ["O", 0.3975, 0.856, 0.6601], ["Ta", 0.3236, 0.7969, 0.7026], ["O", 0.2947, 0.6324, 0.7881], ["Al", 0.3185, 0.7241, 0.8241], ["O", 0.2793, 0.7854, 0.5004], ["O", 0.6425, 0.404, 0.5797], ["O", 0.4289, 0.5104, 0.6723], ["O", 0.4705, 0.7865, 0.9051], ["O", 0.3789, 0.2643, 0.6881], ["O", 0.3345, 0.2746, 0.8043], ["Al", 0.2295, 0.6653, 0.5196], ["O", 0.1875, 0.4617, 0.5518], ["O", 0.4587, 0.9511, 0.5072], ["Ta", 0.1948, 0.0409, 0.9011], ["Al", 0.3507, 0.8733, 0.5327], ["Al", 0.2935, 0.183, 0.6551], ["O", 0.7052, 0.736, 0.591], ["O", 0.0555, 0.034, 0.506], ["O", 0.8949, 0.0793, 0.5527], ["Al", 0.6551, 0.945, 0.8255], ["Al", 0.6059, 0.3525, 0.9066], ["O", 0.8461, 0.7256, 0.8022], ["O", 0.8277, 0.3372, 0.6186], ["O", 0.6025, 0.9086, 0.65], ["Al", 0.571, 0.1345, 0.9388], ["O", 0.0111, 0.3681, 0.6696], ["O", 0.8328, 0.5278, 0.9452], ["Al", 0.0581, 0.4051, 0.5494], ["Al", 0.4901, 0.1722, 0.6923], ["O", 0.6588, 0.8235, 0.7857], ["O", 0.7892, 0.7093, 0.7248], ["Al", 0.3137, 0.4427, 0.5299], ["Al", 0.9077, 0.2858, 0.653], ["O", 0.1988, 0.0959, 0.8458], ["Al", 0.1145, 0.4552, 0.6746], ["O", 0.6096, 0.6734, 0.6668]]}, "definitions": "The barrier for holes is the channel's valence edge less the insulator's, and that for electrons is the insulator's conduction edge less the channel's. By our own rule, the glass's valence edge passes over one filled level for every 20 anions, which in oxides usually puts it 0.2 to 0.7 eV under the highest, and with nitrogen can put it further. Its conduction edge passes over up to as many empty levels that are spread over fewer than ten atoms.", "notes_on_the_results": {"caveats": ["The channel has next to no gap in this calculation, and any that the real one has would lower the barrier for electrons."]}, "run_times": ["r²SCAN and HSE06 on the channel's crystal in our DFT code (8 atoms): 296 s on 16 vCPUs (Intel Xeon).", "melt, quench and vibrations of the glass with PET-MAD, 6 runs (120 atoms): 1,662 to 2,682 s each on 4 vCPUs (AMD EPYC).", "r²SCAN relaxation of the glass in our DFT code, 6 runs (120 atoms): 97 to 299 s each on 16 vCPUs (AMD EPYC, Intel Xeon).", "levels of the glass in our DFT code, once with HSE06 and twice with dielectric-dependent PBE0, 6 runs (120 atoms): 149 to 371 s each on 16 vCPUs (AMD EPYC, Intel Xeon).", "melt and quench of the insulator on the channel with PET-MAD, 10 runs (292 atoms): 1,198 to 2,751 s each on 16 vCPUs (AMD EPYC).", "r²SCAN relaxation of the stack in our DFT code, 10 runs (292 atoms): 301 to 688 s each on 16 vCPUs (AMD EPYC, Intel Xeon)."]}